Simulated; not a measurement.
{"formula": "Rb2AgEuCl6", "space_group": "Fm-3m", "property": "magnetic ordering temperature, exchange couplings and magnons", "method": {"name": "r²SCAN+U (U = 5.4 eV on Eu) linear response, with a classical Monte Carlo", "program": "The DFT code and UppASD 6.0.2", "known_error": "Our tests had too few crystals with such spins to give its error."}, "notes": ["These values belong to the calculated collinear order, which may well not be the real one, and another order would have others.", "The spins are turned slightly, with all the electrons free to relax, and the energy is mapped on E = −Σ J e·e over pairs of unit vectors, so a positive J favours parallel spins.", "The response is on a k-mesh of 98 points, with 112 empty bands and a smearing of 0.05 eV.", "The Curie–Weiss temperature is much rougher than an ordering temperature, and can have the wrong sign where couplings compete.", "The remaining notes are on the crystal's structure and ground state.", "r²SCAN can make the volume of a compound of divalent Eu 5% too small. It also binds trivalent Eu too weakly, by about 0.6 eV for each Eu atom beyond its usual error, in our test against measurement."], "caution": "Some of these results are doubtful; see the notes after them.", "values": {"curie_temperature_K": null}, "structure": {"cell": {"a": 10.615}, "sites": [["Rb", "8c", 0.25, 0.25, 0.25], ["Ag", "4a", 0, 0, 0], ["Eu", "4b", 0.5, 0.5, 0.5], ["Cl", "24e", 0.2478, 0, 0]], "relaxed_in": "r²SCAN+rVV10", "starting_structure": "a calculated one from the Materials Project"}, "ground_state": {"method": "r²SCAN+rVV10", "program": "dft", "energy_above_hull_meV_per_atom": 33, "magnetic_order": "ferromagnetic", "kind_of_order_is_decided_in_this_method": false}, "notes_on_the_results": {"notes": ["None of the figures below is given as a value, since its Eu has the moment of the trivalent ion, whose real orbital moment cancels its spin, so that the real crystal may lack the model's spins on Eu.", "In this calculation it is an insulator, with a gap of 0.23 eV. That is judged on a k-mesh, between whose points so narrow a gap may close. Its spins are Eu 5.99 μB, with what they induce around them.", "The chief couplings in meV, each with the first atom's number of such neighbours: Eu–Eu −0.49 (12 at 7.51 Å), −0.27 (6 at 10.61 Å).", "All of one atom's couplings add up to: Eu −6.52 meV. The model fades them out between 7 and 14 Å, and each sum is of the faded ones, though the chief couplings are given whole.", "Cooled in UppASD, the model ends in another collinear order, 4.1 meV per spin below this order. In that state the Eu–Eu pairs at 7.51 Å that are parallel in this order have a mean cosine of −0.33, and the Eu–Eu pairs at 10.61 Å that are parallel in this order have a mean cosine of +0.33.", "In a classical Monte Carlo (UppASD) the cooled state orders at 2.3 K, against 6.4 K in mean field. That state isn't the collinear order that was calculated. Couplings from small turns may not hold so far from the calculated order, so they suggest only that turning some spins would lower it. The Curie–Weiss temperature is −25 K for these classical spins, and would be (S + 1)/S times that for quantum spins S with the same magnons.", "In our tests this response put near neighbours' couplings up to about 4 meV too far in favour of the order that it started from. With couplings as weak as these, that can decide whether the order is stable, and raise its temperature and its magnons' energies and speeds.", "The remaining notes are on the crystal's structure and ground state.", "Its Eu has a moment of about 6 μB, which marks it as trivalent, or nearly so. The real trivalent ion has no moment in its ground state, since its orbital moment, which is left out here, cancels its spin. r²SCAN+rVV10 also puts its one empty majority-spin 4f level at or just above the Fermi level, which closes any real gap or makes it far too narrow.", "The magnetic order is undecided, since the lowest states are too close to rank with confidence.", "A distortion to a lower symmetry strains the crystal by up to 0.8% and shifts atoms by up to 0.05 Å, which is averaged out in the structure that is given.", "r²SCAN puts europium's filled 4f states too high, which often closes a gap, and then makes its magnetic order unreliable. In that functional the crystal's electrons nearly fill whole bands, so the real one may well be a semiconductor.", "r²SCAN+rVV10 can choose the wrong magnetic order in a metal."]}, "run_times": {"this_property": ["r²SCAN+U single point (10 atoms, 4×4×4 k-mesh, spin-polarised, light settings): 15 s on 4 vCPUs (Intel Xeon).", "r²SCAN+U single point with exchange couplings (10 atoms, 98 k-points, spin-polarised): 2.1 min on 16 vCPUs (Intel Xeon).", "UppASD, classical Heisenberg Monte Carlo temperature scan with the model's ground state (1 spin and 21 couplings per cell, supercells of some thousands of spins): 41 s on 16 vCPUs (AMD EPYC).", "Together these used 46 vCPU-minutes."]}}